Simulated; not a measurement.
{"formula": "Y3AgC", "space_group": "Pm-3m", "property": "magnetic ground state among collinear orders", "method": {"name": "r²SCAN", "program": "dft", "known_error": "On metals with no moment on V to Ni or in an f shell in our tests, it told rightly whether a magnet has a net moment or is an antiferromagnet in 4 of 7, gave moments to 7 of 18 that have no magnetic order, and made weak magnets' moments several times too large. Its competing phases and elements may have used any of our builds. Put on one zero, their energies agreed within 0.13 meV per atom in nine of ten, but about one magnetic run in fifty ended in another state."}, "notes": ["The moments are spins alone, and a site's is that within a sphere whose radius is about 0.4 of its atom's shortest bond.", "The polarisation is averaged over about 0.1 eV."], "caution": "Some of these results are doubtful; see the notes after them.", "structure": {"cell": {"a": 4.897}, "sites": [["Y", "3c", 0, 0.5, 0.5], ["Ag", "1a", 0, 0, 0], ["C", "1b", 0.5, 0.5, 0.5]], "relaxed_in": "r²SCAN", "starting_structure": "a calculated one from the Alexandria database"}, "values": {"magnetic_order": "ferromagnetic", "kind_of_order_is_decided_in_this_method": false, "net_moment_μB_per_formula_unit": 1.74, "magnetisation_T": 0.17, "site_moments_μB": {"Y": 0.11, "Ag": 0.21}, "spin_polarisation_at_fermi_level_percent": 0, "list_of_orders": [{"order": "parallel spins", "energy_meV_per_magnetic_atom": 0}, {"order": "spins opposed in 1/3 of the Ag–Ag pairs at 4.90 Å", "energy_meV_per_magnetic_atom": 2.1}, {"order": "no moments", "energy_meV_per_magnetic_atom": 12.7}]}, "ground_state": {"method": "r²SCAN", "program": "dft", "energy_above_hull_meV_per_atom": 81}, "notes_on_the_results": {"notes": ["By their coarse meshes of k-points, the list's energies can be several meV off.", "The magnetic order is undecided, since the lowest states are too close to rank with confidence. One of them has opposed spins and no net moment, and the values are for another. DFT often gives a metal weak moments that the real one lacks, so this one's may not be real.", "This is the lowest state found from six collinear starts. The list's distances and energies, per Y or Ag atom, are from rougher runs with fewer k-points, on the structure relaxed from parallel spins. With the two compared states relaxed and with the full k-points, the best other state lies 0.9 meV per Y or Ag atom higher."]}}